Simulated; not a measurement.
{"material": "amorphous SiO₂/largely crystalline HfO₂ with an oxide layer of 75% Mg and 25% La", "family": "dipole layers between amorphous silica and largely crystalline hafnia", "design": {"dopant": "La", "codopant": "Mg", "share": 75}, "added_cations_1e14_per_cm2": {"La": 1.81, "Mg": 5.44}, "method": "Learned potentials made this structure. NEP89 quenched the two films, and PET-MAD relaxed them, and then, with every mass set to 25 u, melted the middle of the stack at 5000 K, held it at 3200 K for 4.5 ps, cooled it to 1400 K in 9 ps and then to 100 K, and relaxed it. r²SCAN at 500 eV (PAW, Γ point, dipole correction) then relaxed it for up to 12 steps, towards 0.12 eV/Å. Atoms tagged 0 stayed where the potentials put them, and those tagged 2 moved as one body. The undoped stacks' and crystalline oxides' values were calculated beforehand in the DFT code, with the same PAW files. A threshold shift is the vacuum step of a blank, which is the same stack with a layer of HfO₂, less this stack's.", "check_against_measurements": "This method missed its check: for six elements, differences between mean shifts were 0.32 V off, where 0.25 was allowed and predicting no change gives 0.44. That supports a large change's direction, and not its size. The other quantities are unchecked.", "limits": "There is no silicon channel, gate metal or fixed charge, and the layer was put at the interface by hand. The potentials have no explicit long-range electrostatics. PET-MAD's energies favour large dipoles more than r²SCAN's do, so it probably exaggerates differences between layers. The slab's free faces can set its gap. The melt's height is fixed by an assumed volume for each oxide, which the added thickness mostly repeats.", "note": "This is one small glass. Its step scatters from glass to glass by 0.6 to 1.2 V, depending on the layer, so only the mean of many is a prediction. A state's shares are as the DFT code divides it among the atoms, and another division would give other shares.", "zero_of_the_shifts": "The blank only adds HfO₂ to HfO₂, which should shift nothing, yet its vacuum step lies 0.26 ± 0.05 V from that of the stack with no layer, for an unknown cause. So the zero of these shifts is unsure by about that much, and those from the blank were mostly more negative than the measured ones.", "threshold_shift_of_all_cells_V": {"mean": -0.414, "standard_error": 0.083, "cells": 127, "mean_from_the_stack_with_no_layer": -0.152}, "r2SCAN": {"vacuum_step_hafnia_less_silica_eV": -0.658, "slab_gap_eV": 4.319, "highest_filled_state_shares": {"Si": 0.0, "O": 0.95, "Hf": 0.05, "Mg": 0.0, "La": 0.0}, "lowest_empty_state_shares": {"Si": 0.07, "O": 0.54, "Hf": 0.07, "Mg": 0.19, "La": 0.13}, "threshold_shift_V": -0.735, "largest_force_left_eV_per_angstrom": 0.148, "dopants": {"La": {"effective_coordination_number": 5.75, "oxygen_bond_angstrom": 2.47, "share_of_its_oxygens_on_Si": 0.5, "share_of_its_oxygens_on_Hf": 0.64}, "Mg": {"effective_coordination_number": 4.45, "oxygen_bond_angstrom": 2.017, "share_of_its_oxygens_on_Si": 0.38, "share_of_its_oxygens_on_Hf": 0.62}}, "Si_O_Si_bridges": 44, "oxygens_on_one_Si": 9, "O_O_bonds": 0}, "structure_from_the_learned_potentials": {"cell_angstrom": [10.5, 10.5, 28.0], "elements": "Si O O O O O O O O O Si Si O Si O O O O O Si O O Si Si Si O O Si O O O O O Si Si Si Si O O O Si O Si O O Si O Si O O O O O O O Si Si O O Si O Si Si O O Si O O O O O Si Hf Hf O Hf Hf O O O Hf O Hf O O O O O O O O O O O Hf Hf O O O O O O O O O O O Hf O O O Hf O Hf Hf O Hf O O Hf O Hf Hf O O Hf O O Hf O O Hf Hf O Hf O O O Hf O Hf O O Hf Mg La Mg O O Mg O O O O O La Mg Mg O Mg O", "tags": "01001000000011111010000110011010001111010101011010101011001001100001111011121212221222222221112211222112122112121211121212221112211121211112122111111111111111111", "positions_angstrom": [[1.001, 0.464, 6.327], [0.8, 9.081, 10.056], [0.733, 9.462, 5.7], [10.414, 1.648, 5.985], [3.011, 7.659, 10.644], [9.079, 9.995, 8.664], [3.467, 5.588, 7.539], [7.79, 6.24, 5.339], [2.524, 7.428, 5.714], [0.857, 7.606, 7.652], [3.625, 1.691, 6.79], [9.263, 5.832, 5.921], [2.148, 2.056, 11.254], [4.524, 8.239, 10.628], [6.133, 1.801, 12.691], [9.224, 4.886, 12.42], [1.615, 6.881, 17.45], [1.061, 4.887, 7.888], [0.744, 0.336, 12.787], [0.24, 6.236, 8.281], [2.949, 3.075, 7.277], [9.174, 3.035, 8.018], [0.988, 7.881, 6.049], [7.93, 5.123, 11.371], [2.913, 3.479, 11.135], [4.939, 6.402, 5.39], [7.831, 2.153, 5.961], [0.7, 1.443, 11.657], [0.542, 6.511, 9.889], [4.55, 7.909, 7.471], [10.073, 2.496, 12.223], [6.599, 3.22, 8.018], [0.977, 0.293, 7.932], [2.572, 4.368, 8.151], [9.577, 3.543, 13.394], [0.099, 10.295, 9.204], [1.714, 7.521, 13.917], [7.496, 9.15, 10.599], [10.41, 6.859, 5.329], [5.416, 8.208, 12.052], [3.802, 6.824, 6.506], [7.406, 2.502, 10.309], [9.294, 2.764, 6.395], [8.27, 4.802, 9.794], [5.089, 1.95, 6.123], [7.12, 8.184, 11.878], [2.941, 4.057, 9.645], [7.906, 3.385, 8.996], [4.42, 3.572, 11.767], [3.947, 0.714, 8.024], [4.994, 1.846, 10.251], [9.305, 6.053, 7.546], [10.479, 0.981, 10.276], [6.349, 5.993, 7.501], [2.147, 4.546, 12.044], [5.978, 2.752, 11.33], [7.565, 9.588, 8.994], [6.233, 4.165, 5.564], [1.083, 7.408, 12.278], [6.339, 5.727, 5.894], [6.504, 0.295, 8.769], [4.977, 0.576, 9.281], [1.369, 7.708, 10.686], [2.498, 0.951, 5.879], [7.126, 8.416, 7.976], [6.422, 2.822, 6.431], [9.533, 4.225, 5.669], [7.655, 6.708, 11.546], [5.472, 7.24, 9.753], [6.668, 4.265, 11.856], [4.484, 9.747, 10.099], [5.906, 7.376, 8.206], [8.609, 8.484, 18.552], [7.018, 0.624, 17.152], [3.606, 7.225, 18.966], [8.786, 7.294, 22.242], [5.192, 8.445, 18.497], [1.783, 8.549, 20.658], [0.211, 1.958, 18.455], [1.786, 0.574, 20.853], [3.535, 9.961, 21.142], [5.285, 8.549, 20.66], [5.229, 1.91, 14.573], [0.038, 6.145, 22.666], [3.535, 3.338, 22.613], [8.786, 5.822, 20.856], [0.036, 8.584, 22.615], [5.284, 3.298, 20.657], [7.031, 3.337, 22.612], [7.035, 8.587, 22.618], [3.537, 0.898, 22.666], [5.504, 2.092, 16.626], [1.899, 4.377, 16.909], [5.338, 4.833, 17.049], [3.536, 4.709, 21.142], [0.036, 9.959, 21.144], [6.992, 9.776, 18.994], [6.919, 7.222, 18.463], [0.036, 3.336, 22.611], [7.034, 0.897, 22.671], [1.786, 3.299, 20.657], [3.972, 0.445, 14.919], [8.757, 1.582, 16.946], [3.536, 6.147, 22.669], [3.57, 4.514, 19.004], [8.785, 8.549, 20.66], [5.287, 0.573, 20.852], [7.183, 5.759, 17.095], [7.308, 7.001, 15.46], [5.284, 5.823, 20.853], [3.523, 9.794, 18.949], [7.035, 9.96, 21.146], [1.71, 1.506, 15.919], [1.787, 7.294, 22.24], [5.361, 3.271, 18.433], [6.727, 0.406, 15.022], [9.05, 8.136, 15.369], [8.784, 0.573, 20.857], [1.829, 9.779, 16.987], [5.286, 2.044, 22.24], [6.979, 2.007, 18.698], [8.785, 2.045, 22.242], [5.285, 7.294, 22.242], [7.034, 6.148, 22.666], [4.641, 7.4, 16.676], [3.372, 0.55, 16.981], [7.046, 4.493, 18.97], [0.036, 0.897, 22.667], [1.787, 2.046, 22.24], [8.17, 9.378, 16.809], [0.068, 4.499, 19.008], [1.86, 8.518, 18.543], [7.034, 4.71, 21.142], [10.468, 9.348, 18.928], [0.036, 4.71, 21.141], [9.36, 7.149, 17.185], [5.187, 9.894, 17.018], [8.774, 4.511, 17.007], [8.839, 3.048, 18.433], [1.788, 5.824, 20.85], [1.73, 3.195, 18.577], [3.532, 8.588, 22.612], [8.785, 3.298, 20.658], [3.429, 5.897, 17.455], [3.686, 4.784, 13.279], [5.217, 8.765, 14.865], [0.107, 5.563, 17.266], [8.398, 2.841, 14.166], [2.563, 8.824, 14.206], [1.482, 10.443, 14.543], [2.608, 6.191, 14.097], [9.992, 9.97, 15.09], [3.831, 3.351, 14.551], [7.698, 8.758, 13.282], [0.361, 4.058, 14.221], [8.508, 0.645, 13.486], [0.048, 0.65, 16.877], [0.701, 5.475, 12.849], [0.238, 7.244, 14.602], [1.933, 3.321, 15.228], [3.449, 2.059, 18.293]]}, "structure_after_r2SCAN": {"cell_angstrom": [10.5, 10.5, 28.0], "elements": "Si O O O O O O O O O Si Si O Si O O O O O Si O O Si Si Si O O Si O O O O O Si Si Si Si O O O Si O Si O O Si O Si O O O O O O O Si Si O O Si O Si Si O O Si O O O O O Si Hf Hf O Hf Hf O O O Hf O Hf O O O O O O O O O O O Hf Hf O O O O O O O O O O O Hf O O O Hf O Hf Hf O Hf O O Hf O Hf Hf O O Hf O O Hf O O Hf Hf O Hf O O O Hf O Hf O O Hf Mg La Mg O O Mg O O O O O La Mg Mg O Mg O", "tags": "01001000000011111010000110011010001111010101011010101011001001100001111011121212221222222221112211222112122112121211121212221112211121211112122111111111111111111", "positions_angstrom": [[1.001, 0.464, 6.327], [0.786, 9.099, 10.043], [0.733, 9.462, 5.7], [10.414, 1.648, 5.985], [2.997, 7.701, 10.609], [9.079, 9.995, 8.664], [3.467, 5.588, 7.539], [7.79, 6.24, 5.339], [2.524, 7.428, 5.714], [0.857, 7.606, 7.652], [3.625, 1.691, 6.79], [9.263, 5.832, 5.921], [1.96, 2.202, 11.338], [4.5, 8.289, 10.593], [6.045, 1.852, 12.564], [9.03, 4.956, 12.219], [1.213, 7.066, 16.994], [1.061, 4.887, 7.888], [0.569, 0.493, 12.862], [0.24, 6.236, 8.281], [2.949, 3.075, 7.277], [9.174, 3.035, 8.018], [0.988, 7.881, 6.049], [7.755, 5.218, 11.199], [2.804, 3.563, 11.164], [4.939, 6.402, 5.39], [7.831, 2.153, 5.961], [0.524, 1.527, 11.675], [0.518, 6.516, 9.884], [4.55, 7.909, 7.471], [9.826, 2.554, 12.11], [6.599, 3.22, 8.018], [0.977, 0.293, 7.932], [2.572, 4.368, 8.151], [9.332, 3.653, 13.225], [0.087, 10.316, 9.202], [1.527, 7.475, 13.885], [7.465, 9.218, 10.582], [10.41, 6.859, 5.329], [5.387, 8.264, 12.02], [3.802, 6.824, 6.506], [7.416, 2.542, 10.316], [9.294, 2.764, 6.395], [8.194, 4.87, 9.667], [5.089, 1.95, 6.123], [7.082, 8.26, 11.832], [2.927, 4.052, 9.645], [7.906, 3.385, 8.996], [4.277, 3.511, 11.848], [3.947, 0.714, 8.024], [4.967, 1.962, 10.121], [9.305, 6.053, 7.546], [10.451, 1.003, 10.255], [6.349, 5.993, 7.501], [2.092, 4.756, 11.963], [5.911, 2.809, 11.242], [7.565, 9.588, 8.994], [6.233, 4.165, 5.564], [1.043, 7.382, 12.21], [6.339, 5.727, 5.894], [6.504, 0.295, 8.769], [4.986, 0.615, 9.262], [1.361, 7.728, 10.65], [2.498, 0.951, 5.879], [7.126, 8.416, 7.976], [6.422, 2.822, 6.431], [9.533, 4.225, 5.669], [7.571, 6.797, 11.429], [5.445, 7.27, 9.743], [6.434, 4.408, 11.598], [4.478, 9.814, 10.12], [5.906, 7.376, 8.206], [8.201, 8.609, 18.134], [6.613, 0.721, 16.839], [3.172, 7.412, 18.492], [8.384, 7.513, 21.798], [4.816, 8.529, 18.117], [1.381, 8.767, 20.214], [-0.313, 2.096, 18.268], [1.384, 0.792, 20.409], [3.133, 10.179, 20.698], [4.883, 8.767, 20.216], [4.77, 1.97, 14.251], [-0.363, 6.363, 22.222], [3.133, 3.556, 22.169], [8.384, 6.04, 20.412], [-0.366, 8.803, 22.171], [4.882, 3.516, 20.213], [6.63, 3.555, 22.168], [6.633, 8.805, 22.174], [3.135, 1.116, 22.222], [4.957, 2.091, 16.339], [1.488, 4.566, 16.555], [4.968, 4.904, 16.589], [3.134, 4.928, 20.698], [-0.366, 10.178, 20.7], [6.632, 9.952, 18.583], [6.535, 7.366, 18.096], [-0.366, 3.555, 22.167], [6.633, 1.116, 22.227], [1.384, 3.518, 20.213], [3.437, 0.594, 14.613], [8.387, 1.599, 16.515], [3.134, 6.365, 22.225], [3.178, 4.737, 18.546], [8.383, 8.767, 20.216], [4.886, 0.792, 20.408], [6.782, 5.877, 16.709], [6.998, 7.012, 15.038], [4.882, 6.042, 20.409], [3.132, 9.985, 18.563], [6.633, 10.178, 20.702], [1.389, 1.86, 16.201], [1.385, 7.512, 21.796], [4.938, 3.45, 18.055], [6.245, 0.499, 14.746], [8.743, 8.176, 15.037], [8.383, 0.791, 20.413], [1.656, 9.873, 16.504], [4.884, 2.263, 21.796], [6.594, 2.194, 18.275], [8.383, 2.263, 21.798], [4.883, 7.513, 21.798], [6.632, 6.366, 22.222], [4.409, 7.457, 16.317], [3.125, 0.782, 16.829], [6.644, 4.681, 18.564], [-0.366, 1.116, 22.223], [1.385, 2.265, 21.796], [7.687, 9.42, 16.358], [-0.328, 4.655, 18.564], [1.483, 8.677, 18.086], [6.632, 4.929, 20.698], [10.074, 9.597, 18.379], [-0.365, 4.928, 20.697], [8.956, 7.224, 16.872], [4.817, 9.983, 16.698], [8.361, 4.609, 16.583], [8.435, 3.204, 18.041], [1.386, 6.043, 20.406], [1.302, 3.258, 18.117], [3.13, 8.806, 22.168], [8.383, 3.517, 20.214], [3.009, 6.037, 16.968], [3.546, 4.934, 13.277], [4.837, 8.876, 14.602], [-0.265, 5.686, 16.832], [8.122, 3.068, 14.014], [2.372, 8.801, 14.008], [1.326, 10.37, 14.53], [2.512, 6.246, 14.276], [9.81, 9.965, 15.024], [3.463, 3.441, 14.433], [7.738, 8.846, 13.179], [0.139, 4.177, 13.985], [8.305, 0.821, 13.676], [-0.33, 0.643, 16.825], [0.442, 5.518, 12.538], [-0.005, 7.211, 14.406], [1.611, 3.415, 15.01], [3.142, 2.232, 18.211]]}, "run_times": ["melt and quench of 2 cells with the learned potential PET-MAD, 64 runs (161 atoms): 1,964 to 5,217 s each on 4 vCPUs (AMD EPYC, Intel Xeon).", "r²SCAN relaxation, 127 runs (161 atoms): 102 to 968 s each on 16 vCPUs (AMD EPYC, Intel Xeon).", "HSE06 single point, 4 runs (161 atoms): 380 to 702 s each on 16 vCPUs (AMD EPYC, Intel Xeon)."]}